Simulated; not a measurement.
{"formula": "C10H12CoNO7P", "space_group": "P-1", "property": "magnetic ground state among collinear orders", "method": {"name": "r²SCAN+rVV10", "program": "dft", "known_error": "On insulators without a U in our tests, it told rightly whether a magnet has a net moment or is an antiferromagnet in 124 of 135, missed measured ordered moments by 0.4 μB on average, and gave an order to 9 of 22 that really have none. Its competing phases and elements may have used one too. Put on one zero, their energies agreed within 0.13 meV per atom in nine of ten, but about one magnetic run in fifty ended in another state."}, "notes": ["The moments are spins alone, and a site's is that within a sphere whose radius is about 0.4 of its atom's shortest bond.", "A label such as O3 counts that element's sites, in the structure's order.", "Without a U, the gap in r²SCAN+rVV10 of a compound with moments on an open d shell can be several times too narrow."], "caution": "Some of these results are doubtful; see the notes after them.", "values": {"magnetic_order": "antiferromagnetic", "kind_of_order_is_decided_in_this_method": true, "net_moment_μB_per_formula_unit": 0.0, "site_moments_μB": {"Co": [2.6, -2.6], "O3": [0.06, -0.06]}, "list_of_orders": [{"order": "the ground state's order (spins opposed in none of the Co–Co pairs at 3.17 Å, all at 4.86 Å, 1/3 at 5.29 Å and all at 17.69 Å)", "energy_meV_per_magnetic_atom": -2.9}, {"order": "spins opposed in none of the Co–Co pairs at 3.17 Å, all at 4.86 Å, 1/3 at 5.29 Å and none at 17.69 Å", "energy_meV_per_magnetic_atom": -2.9}, {"order": "spins opposed in none of the Co–Co pairs at 3.17 Å, none at 4.86 Å, all at 5.29 Å and none at 17.69 Å", "energy_meV_per_magnetic_atom": -2.1}, {"order": "spins opposed in none of the Co–Co pairs at 3.17 Å, none at 4.86 Å, all at 5.29 Å and all at 17.69 Å", "energy_meV_per_magnetic_atom": -2.1}, {"order": "parallel spins", "energy_meV_per_magnetic_atom": 0}, {"order": "spins opposed in all of the Co–Co pairs at 3.17 Å, none at 4.86 Å, all at 5.29 Å and none at 17.69 Å", "energy_meV_per_magnetic_atom": 0.1}]}, "structure": {"cell": {"a": 5.292, "b": 5.584, "c": 20.341, "alpha": 95.33, "beta": 94.11, "gamma": 108.05}, "sites": [["N", "2i", 0.1992, 0.1366, 0.2996], ["H", "2i", 0.0687, 0.8631, 0.8106], ["H", "2i", 0.0881, 0.4604, 0.3142], ["H", "2i", 0.1282, 0.8105, 0.6578], ["H", "2i", 0.2177, 0.7855, 0.269], ["H", "2i", 0.1999, 0.6357, 0.9002], ["H", "2i", 0.2239, 0.098, 0.0162], ["H", "2i", 0.2789, 0.3334, 0.7869], ["H", "2i", 0.3796, 0.8374, 0.5676], ["H", "2i", 0.4255, 0.8849, 0.4319], ["H", "2i", 0.5027, 0.1141, 0.2433], ["H", "2i", 0.4081, 0.1085, 0.877], ["H", "2i", 0.4251, 0.6012, 0.7026], ["Co", "2i", 0.1308, 0.2007, 0.5633], ["C", "2i", -0.0017, 0.5711, 0.8752], ["C", "2i", 0.0761, 0.3021, 0.1745], ["C", "2i", 0.1137, 0.8874, 0.3004], ["C", "2i", 0.0809, 0.2953, 0.339], ["C", "2i", 0.1043, 0.7937, 0.0582], ["C", "2i", 0.1872, 0.646, 0.1073], ["C", "2i", 0.3347, 0.3877, 0.2071], ["C", "2i", 0.419, 0.2592, 0.2629], ["C", "2i", 0.4484, 0.7273, 0.1382], ["C", "2i", 0.5205, 0.6, 0.1878], ["P", "2i", 0.2481, 0.4025, 0.4236], ["O", "2i", 0.0702, 0.2261, 0.6681], ["O", "2i", 0.1266, 0.2691, 0.9689], ["O", "2i", 0.1476, 0.1701, 0.4615], ["O", "2i", 0.165, 0.6306, 0.4478], ["O", "2i", 0.2946, 0.9981, 0.0478], ["O", "2i", 0.4069, 1.0147, 0.584], ["O", "2i", 0.4519, 0.5305, 0.5808]], "relaxed_in": "r²SCAN+rVV10", "starting_structure": "a measured one from the Crystallography Open Database"}, "ground_state": {"method": "r²SCAN+rVV10", "program": "dft", "energy_above_hull_meV_per_atom": 170}, "notes_on_the_results": {"notes": ["By their coarse meshes of k-points, the list's energies can be several meV off.", "Spins are parallel out to 3.17 Å, and opposed in all of the Co–Co pairs at 4.86 Å and in 1/3 at 5.29 Å. The spins form alternating (2 −1 0) layers, 2.6 Å apart.", "This is the lowest state found from 17 collinear starts. The list's distances and energies, per Co, are from rougher runs with fewer k-points, on the structure relaxed from parallel spins. With the full k-points, and relaxed only where that promised a gain, this state lies 2.9 meV per Co below parallel spins. Relaxing this order promised next to no gain, so its structure is the one to which the parallel start relaxed. The list leaves out further states, from −0.8 up."]}}